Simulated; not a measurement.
{"formula": "HfTi2Ni3PdAs4", "space_group": "Pm", "property": "band gap", "method": {"name": "HSE06, without phonons or spin–orbit coupling, but for the values that name the coupling", "program": "dft", "known_error": "In our tests HSE06 closed several narrow gaps, of up to 0.3 eV, and an optical one of 0.75 eV. A zero can also be false where the real crystal has a lower symmetry."}, "structure": {"cell": {"a": 6.318, "b": 3.748, "c": 7.221, "beta": 90.35}, "sites": [["Hf", "1a", 0, 0, 0], ["Ti", "1b", 0.0697, 0.5, 0.3839], ["Ti", "1b", 0.5541, 0.5, 0.5006], ["Ni", "1a", 0.3763, 0, 0.2559], ["Ni", "1a", 0.9141, 0, 0.6321], ["Ni", "1b", 0.1593, 0.5, 0.7481], ["Pd", "1b", 0.6764, 0.5, 0.1197], ["As", "1a", 0.2887, 0, 0.582], ["As", "1a", 0.7786, 0, 0.3329], ["As", "1b", 0.2882, 0.5, 0.0682], ["As", "1b", 0.7701, 0.5, 0.7886]], "relaxed_in": "r²SCAN", "starting_structure": "a calculated one from the Open Quantum Materials Database"}, "values": {"band_gap_eV": 0.0, "band_gap_with_spin_orbit_eV": 0.0}, "ground_state": {"method": "r²SCAN", "program": "dft", "energy_above_hull_meV_per_atom": 12, "band_gap_eV": 0.0, "band_gap_with_spin_orbit_eV": 0.0, "magnetic_order": "none"}, "notes_on_the_results": {"notes": ["The valence and conduction bands overlap, by at least 0.23 eV.", "When HSE06 is made self-consistent with spin–orbit coupling, any gap is still under 0.05 eV."]}, "run_times": {"this_property": ["HSE06 single point with band energies (11 atoms, 105 k-points, bands at 17 k-points): 9.6 min on 16 vCPUs (AMD EPYC).", "HSE06+SOC single point with band energies (11 atoms, 105 k-points, bands at 3 k-points): 16 min on 32 vCPUs (AMD EPYC).", "Together these used 11 vCPU-hours."]}}